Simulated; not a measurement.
{"material": "amorphous Sc₀.₈La₀.₂O₁.₀₉N₀.₂₇ on GaN", "family": "amorphous insulators on GaN and silicon carbide", "design": {"channel": "GaN", "host": "Sc", "guest": "La", "share": 0.2, "nitrogen": 0.2}, "what": "one periodic stack of amorphous Sc₀.₈La₀.₂O₁.₀₉N₀.₂₇ and GaN(0001), with two interfaces", "formula": "Ga120La9Sc37H18N134O57", "method": "Quenched from the melt with the learned potential PET-MAD, and partly relaxed in r²SCAN with the channel's inner planes held. The barriers use this stack's line-up, HSE06 edges for the channel, and dielectric-dependent PBE0 edges for the vibrating glass. The channel is two mirrored halves, whose backs are capped with hydrogen and face each other across a gap.", "check_against_measurements": {"summary": "Barriers for holes were compared with 18 photoemission values from three groups, mostly of simple oxides on GaN. A change of insulator within one group's values was 0.63 eV off, against 1.03 eV for predicting no change, but among the metal oxides alone it was hardly better than predicting no change. Barriers for electrons failed the same check (1.6 eV off, no better than no change), and oxynitrides, the interface's own dipole and the other properties are unchecked.", "properties": {"barrier for holes": {"bar": "missed, with an error in a change of 0.63 eV, where 0.5 was allowed and predicting no change gives 1.03", "least_change_taken_as_resolved": "0.65 eV"}}, "failed": {"barrier for electrons": "an error in a change of 1.63 eV, against a bar of 0.50 and 1.60 for predicting no change"}}, "known_limit": "Against 12 measured cases on GaN and SiC, ten of this method's conduction edges were within about 0.8 eV, as often high as low. MgO's was about 3 eV too low, and that of an oxide of Al and Ti 1.5 eV too high. So a change in the barrier for electrons between insulators was no better than predicting none.", "caveats": ["By our own rule, a cell is partly crystallised if its cations' strongest Bragg peak is over half a perfect crystal's. Glassy ones have 0.15 to 0.4 of it, and some lie between.", "The hybrid's gaps of these glasses can miss those of real films by about 2 eV either way. Silica's is 9.9 eV against a measured 8.9 (Afanas'ev and Stesmans, 2000), and MgO's barriers on GaN are 2.3 eV for holes and 0.1 for electrons, against a measured 1.2 and 2.8 (Supardan and colleagues, 2019)."], "quench_ps": 13.8, "partly_crystallised": false, "strongest_bragg_peak_of_the_cations": 0.321, "barriers_ev": {"electrons": 0.993, "holes": 0.04}, "r2scan_gap_at_one_k_point_ev": 1.553, "largest_force_left_ev_angstrom": 0.055, "structure_from_learned_potential": {"lattice_angstrom": [[9.567, 5.524, 0.0], [-9.567, 5.524, 0.0], [0.0, 0.0, 46.718]], "sites_fractional": [["Ga", 0.994, 0.4933, 0.6009], ["Ga", 0.1644, 0.8305, 0.5928], ["Ga", 0.9998, 0.9975, 0.5993], ["Ga", 0.1659, 0.329, 0.6018], ["Ga", 0.3276, 0.6596, 0.599], ["Ga", 0.3325, 0.1658, 0.6047], ["Ga", 0.4962, 0.4954, 0.6001], ["Ga", 0.6686, 0.829, 0.6003], ["Ga", 0.497, 0.9926, 0.6028], ["Ga", 0.6614, 0.3228, 0.5998], ["Ga", 0.8265, 0.6564, 0.6022], ["Ga", 0.8329, 0.1613, 0.598], ["N", 0.1605, 0.6614, 0.5861], ["N", 0.3323, 0.9996, 0.5881], ["N", 0.1682, 0.1632, 0.5873], ["N", 0.3301, 0.4948, 0.5863], ["N", 0.4982, 0.8276, 0.5875], ["N", 0.4963, 0.3267, 0.5872], ["N", 0.6647, 0.661, 0.5866], ["N", 0.8326, 0.9947, 0.5856], ["N", 0.6617, 0.1571, 0.5867], ["N", 0.8286, 0.4926, 0.5869], ["N", 0.9943, 0.826, 0.5868], ["N", 0.0008, 0.3319, 0.5864], ["Ga", 0.1659, 0.6642, 0.5438], ["Ga", 0.3357, 0.0031, 0.545], ["Ga", 0.1679, 0.167, 0.5456], ["Ga", 0.333, 0.4986, 0.5449], ["Ga", 0.5005, 0.8333, 0.5455], ["Ga", 0.4992, 0.3324, 0.5454], ["Ga", 0.6662, 0.6658, 0.5451], ["Ga", 0.8331, 0.9992, 0.5443], ["Ga", 0.6659, 0.1654, 0.545], ["Ga", 0.8327, 0.4991, 0.5452], ["Ga", 0.9971, 0.8321, 0.5443], ["Ga", 0.001, 0.3337, 0.545], ["N", 0.0, 0.5, 0.5313], ["N", 0.1667, 0.8333, 0.5313], ["N", 0.0, 0.0, 0.5313], ["N", 0.1667, 0.3333, 0.5313], ["N", 0.3333, 0.6667, 0.5313], ["N", 0.3333, 0.1667, 0.5313], ["N", 0.5, 0.5, 0.5313], ["N", 0.6667, 0.8333, 0.5313], ["N", 0.5, 0.0, 0.5313], ["N", 0.6667, 0.3333, 0.5313], ["N", 0.8333, 0.6667, 0.5313], ["N", 0.8333, 0.1667, 0.5313], ["Ga", 0.0, 0.5, 0.4894], ["Ga", 0.1667, 0.8333, 0.4894], ["Ga", 0.0, 0.0, 0.4894], ["Ga", 0.1667, 0.3333, 0.4894], ["Ga", 0.3333, 0.6667, 0.4894], ["Ga", 0.3333, 0.1667, 0.4894], ["Ga", 0.5, 0.5, 0.4894], ["Ga", 0.6667, 0.8333, 0.4894], ["Ga", 0.5, 0.0, 0.4894], ["Ga", 0.6667, 0.3333, 0.4894], ["Ga", 0.8333, 0.6667, 0.4894], ["Ga", 0.8333, 0.1667, 0.4894], ["N", 0.1667, 0.6667, 0.4757], ["N", 0.3333, 1.0, 0.4757], ["N", 0.1667, 0.1667, 0.4757], ["N", 0.3333, 0.5, 0.4757], ["N", 0.5, 0.8333, 0.4757], ["N", 0.5, 0.3333, 0.4757], ["N", 0.6667, 0.6667, 0.4757], ["N", 0.8333, 1.0, 0.4757], ["N", 0.6667, 0.1667, 0.4757], ["N", 0.8333, 0.5, 0.4757], ["N", 0.0, 0.8333, 0.4757], ["N", 1.0, 0.3333, 0.4757], ["Ga", 0.1667, 0.6667, 0.4338], ["Ga", 0.3333, 1.0, 0.4338], ["Ga", 0.1667, 0.1667, 0.4338], ["Ga", 0.3333, 0.5, 0.4338], ["Ga", 0.5, 0.8333, 0.4338], ["Ga", 0.5, 0.3333, 0.4338], ["Ga", 0.6667, 0.6667, 0.4338], ["Ga", 0.8333, 1.0, 0.4338], ["Ga", 0.6667, 0.1667, 0.4338], ["Ga", 0.8333, 0.5, 0.4338], ["Ga", 0.0, 0.8333, 0.4338], ["Ga", 1.0, 0.3333, 0.4338], ["N", 0.0, 0.5, 0.4201], ["N", 0.1667, 0.8333, 0.4201], ["N", 0.0, 0.0, 0.4201], ["N", 0.1667, 0.3333, 0.4201], ["N", 0.3333, 0.6667, 0.4201], ["N", 0.3333, 0.1667, 0.4201], ["N", 0.5, 0.5, 0.4201], ["N", 0.6667, 0.8333, 0.4201], ["N", 0.5, 0.0, 0.4201], ["N", 0.6667, 0.3333, 0.4201], ["N", 0.8333, 0.6667, 0.4201], ["N", 0.8333, 0.1667, 0.4201], ["Ga", 0.0, 0.5, 0.3782], ["Ga", 0.1667, 0.8333, 0.3782], ["Ga", 0.0, 0.0, 0.3782], ["Ga", 0.1667, 0.3333, 0.3782], ["Ga", 0.3333, 0.6667, 0.3782], ["Ga", 0.3333, 0.1667, 0.3782], ["Ga", 0.5, 0.5, 0.3782], ["Ga", 0.6667, 0.8333, 0.3782], ["Ga", 0.5, 0.0, 0.3782], ["Ga", 0.6667, 0.3333, 0.3782], ["Ga", 0.8333, 0.6667, 0.3782], ["Ga", 0.8333, 0.1667, 0.3782], ["N", 0.1667, 0.6667, 0.3645], ["N", 0.3333, 1.0, 0.3645], ["N", 0.1667, 0.1667, 0.3645], ["N", 0.3333, 0.5, 0.3645], ["N", 0.5, 0.8333, 0.3645], ["N", 0.5, 0.3333, 0.3645], ["N", 0.6667, 0.6667, 0.3645], ["N", 0.8333, 1.0, 0.3645], ["N", 0.6667, 0.1667, 0.3645], ["N", 0.8333, 0.5, 0.3645], ["N", 0.0, 0.8333, 0.3645], ["N", 1.0, 0.3333, 0.3645], ["H", 0.3333, 1.0, 0.3427], ["H", 0.1667, 0.1667, 0.3427], ["H", 0.3333, 0.5, 0.3427], ["H", 0.5, 0.8333, 0.3427], ["H", 0.6667, 0.6667, 0.3427], ["H", 0.6667, 0.1667, 0.3427], ["H", 0.8333, 0.5, 0.3427], ["H", 0.0, 0.8333, 0.3427], ["H", 1.0, 0.3333, 0.3427], ["Ga", 0.0066, 0.5079, 0.9997], ["Ga", 0.1729, 0.8398, 0.0001], ["Ga", 0.0049, 0.0107, 0.9987], ["Ga", 0.1737, 0.3397, 0.997], ["Ga", 0.3414, 0.6734, 0.9996], ["Ga", 0.3386, 0.1715, 0.0], ["Ga", 0.5033, 0.5029, 0.999], ["Ga", 0.6769, 0.8416, 0.9994], ["Ga", 0.5021, 0.0039, 0.9998], ["Ga", 0.6705, 0.3381, 0.9993], ["Ga", 0.8366, 0.6711, 0.0078], ["Ga", 0.8391, 0.1741, 0.9985], ["N", 0.1732, 0.6724, 0.0134], ["N", 0.3363, 0.0035, 0.0147], ["N", 0.171, 0.1732, 0.0136], ["N", 0.3382, 0.5056, 0.0129], ["N", 0.5071, 0.8378, 0.0135], ["N", 0.5065, 0.3392, 0.014], ["N", 0.6695, 0.6712, 0.0138], ["N", 0.8393, 0.0088, 0.0134], ["N", 0.6718, 0.1724, 0.0133], ["N", 0.8383, 0.5041, 0.0136], ["N", 0.0039, 0.8403, 0.0129], ["N", 0.0055, 0.3402, 0.0128], ["Ga", 0.1681, 0.6673, 0.0554], ["Ga", 0.3344, 0.001, 0.0558], ["Ga", 0.1677, 0.1683, 0.0551], ["Ga", 0.3332, 0.5, 0.0549], ["Ga", 0.5006, 0.8339, 0.0553], ["Ga", 0.5007, 0.3338, 0.0554], ["Ga", 0.6646, 0.667, 0.0563], ["Ga", 0.8343, 0.0018, 0.0552], ["Ga", 0.6675, 0.1672, 0.0551], ["Ga", 0.8337, 0.4981, 0.0563], ["Ga", 0.0029, 0.8369, 0.0561], ["Ga", 0.0011, 0.3335, 0.0548], ["N", 0.0, 0.5, 0.0693], ["N", 0.1667, 0.8333, 0.0693], ["N", 0.0, 0.0, 0.0693], ["N", 0.1667, 0.3333, 0.0693], ["N", 0.3333, 0.6667, 0.0693], ["N", 0.3333, 0.1667, 0.0693], ["N", 0.5, 0.5, 0.0693], ["N", 0.6667, 0.8333, 0.0693], ["N", 0.5, 0.0, 0.0693], ["N", 0.6667, 0.3333, 0.0693], ["N", 0.8333, 0.6667, 0.0693], ["N", 0.8333, 0.1667, 0.0693], ["Ga", 0.0, 0.5, 0.1112], ["Ga", 0.1667, 0.8333, 0.1112], ["Ga", 0.0, 0.0, 0.1112], ["Ga", 0.1667, 0.3333, 0.1112], ["Ga", 0.3333, 0.6667, 0.1112], ["Ga", 0.3333, 0.1667, 0.1112], ["Ga", 0.5, 0.5, 0.1112], ["Ga", 0.6667, 0.8333, 0.1112], ["Ga", 0.5, 0.0, 0.1112], ["Ga", 0.6667, 0.3333, 0.1112], ["Ga", 0.8333, 0.6667, 0.1112], ["Ga", 0.8333, 0.1667, 0.1112], ["N", 0.1667, 0.6667, 0.1249], ["N", 0.3333, 1.0, 0.1249], ["N", 0.1667, 0.1667, 0.1249], ["N", 0.3333, 0.5, 0.1249], ["N", 0.5, 0.8333, 0.1249], ["N", 0.5, 0.3333, 0.1249], ["N", 0.6667, 0.6667, 0.1249], ["N", 0.8333, 1.0, 0.1249], ["N", 0.6667, 0.1667, 0.1249], ["N", 0.8333, 0.5, 0.1249], ["N", 0.0, 0.8333, 0.1249], ["N", 1.0, 0.3333, 0.1249], ["Ga", 0.1667, 0.6667, 0.1668], ["Ga", 0.3333, 1.0, 0.1668], ["Ga", 0.1667, 0.1667, 0.1668], ["Ga", 0.3333, 0.5, 0.1668], ["Ga", 0.5, 0.8333, 0.1668], ["Ga", 0.5, 0.3333, 0.1668], ["Ga", 0.6667, 0.6667, 0.1668], ["Ga", 0.8333, 1.0, 0.1668], ["Ga", 0.6667, 0.1667, 0.1668], ["Ga", 0.8333, 0.5, 0.1668], ["Ga", 0.0, 0.8333, 0.1668], ["Ga", 1.0, 0.3333, 0.1668], ["N", 0.0, 0.5, 0.1805], ["N", 0.1667, 0.8333, 0.1805], ["N", 0.0, 0.0, 0.1805], ["N", 0.1667, 0.3333, 0.1805], ["N", 0.3333, 0.6667, 0.1805], ["N", 0.3333, 0.1667, 0.1805], ["N", 0.5, 0.5, 0.1805], ["N", 0.6667, 0.8333, 0.1805], ["N", 0.5, 0.0, 0.1805], ["N", 0.6667, 0.3333, 0.1805], ["N", 0.8333, 0.6667, 0.1805], ["N", 0.8333, 0.1667, 0.1805], ["Ga", 0.0, 0.5, 0.2224], ["Ga", 0.1667, 0.8333, 0.2224], ["Ga", 0.0, 0.0, 0.2224], ["Ga", 0.1667, 0.3333, 0.2224], ["Ga", 0.3333, 0.6667, 0.2224], ["Ga", 0.3333, 0.1667, 0.2224], ["Ga", 0.5, 0.5, 0.2224], ["Ga", 0.6667, 0.8333, 0.2224], ["Ga", 0.5, 0.0, 0.2224], ["Ga", 0.6667, 0.3333, 0.2224], ["Ga", 0.8333, 0.6667, 0.2224], ["Ga", 0.8333, 0.1667, 0.2224], ["N", 0.1667, 0.6667, 0.2361], ["N", 0.3333, 1.0, 0.2361], ["N", 0.1667, 0.1667, 0.2361], ["N", 0.3333, 0.5, 0.2361], ["N", 0.5, 0.8333, 0.2361], ["N", 0.5, 0.3333, 0.2361], ["N", 0.6667, 0.6667, 0.2361], ["N", 0.8333, 1.0, 0.2361], ["N", 0.6667, 0.1667, 0.2361], ["N", 0.8333, 0.5, 0.2361], ["N", 0.0, 0.8333, 0.2361], ["N", 1.0, 0.3333, 0.2361], ["H", 0.3333, 1.0, 0.2579], ["H", 0.1667, 0.1667, 0.2579], ["H", 0.3333, 0.5, 0.2579], ["H", 0.5, 0.8333, 0.2579], ["H", 0.6667, 0.6667, 0.2579], ["H", 0.6667, 0.1667, 0.2579], ["H", 0.8333, 0.5, 0.2579], ["H", 0.0, 0.8333, 0.2579], ["H", 1.0, 0.3333, 0.2579], ["O", 0.1747, 0.8369, 0.9606], ["O", 0.3562, 0.6956, 0.9582], ["O", 0.8255, 0.5457, 0.8195], ["Sc", 0.2888, 0.7951, 0.8035], ["La", 0.8323, 0.4953, 0.8947], ["Sc", 0.5503, 0.8621, 0.9411], ["N", 0.071, 0.3263, 0.7514], ["O", 0.6607, 0.3031, 0.8613], ["Sc", 0.2145, 0.7615, 0.7209], ["O", 0.9908, 0.4929, 0.6409], ["O", 0.3467, 0.3202, 0.9124], ["N", 0.2161, 0.271, 0.8345], ["La", 0.4959, 0.1504, 0.7743], ["La", 0.4487, 0.3649, 0.8681], ["N", 0.1554, 0.6887, 0.7643], ["O", 0.9896, 0.8027, 0.6876], ["O", 0.6568, 0.3061, 0.6399], ["Sc", 0.2425, 0.1025, 0.8216], ["Sc", 0.0031, 0.1123, 0.8455], ["N", 0.1761, 0.3497, 0.9565], ["O", 0.1645, 0.7532, 0.8377], ["Sc", 0.3317, 0.0091, 0.9382], ["O", 0.5733, 0.7666, 0.9064], ["N", 0.8413, 0.38, 0.7467], ["Sc", 0.3299, 0.3334, 0.6657], ["O", 0.2019, 0.1911, 0.7025], ["O", 0.5835, 0.9797, 0.8499], ["La", 0.9108, 0.8832, 0.9212], ["La", 0.4859, 0.7813, 0.6658], ["Sc", 0.1629, 0.5087, 0.7762], ["O", 0.4919, 0.4789, 0.6395], ["O", 0.993, 0.9914, 0.6387], ["O", 0.75, 0.0311, 0.7555], ["Sc", 0.1904, 0.1774, 0.9393], ["N", 0.1469, 0.0036, 0.9106], ["O", 0.6485, 0.0443, 0.9068], ["Sc", 0.6732, 0.9215, 0.8805], ["Sc", 0.8482, 0.8311, 0.6609], ["Sc", 0.1588, 0.4857, 0.6622], ["N", 0.5957, 0.7676, 0.7137], ["O", 0.8449, 0.2023, 0.9583], ["O", 0.3699, 0.5243, 0.8727], ["Sc", 0.8758, 0.2335, 0.7747], ["Sc", 0.684, 0.3985, 0.7258], ["La", 0.5291, 0.7658, 0.764], ["N", 0.8839, 0.1056, 0.8111], ["O", 0.9644, 0.7308, 0.8777], ["O", 0.6964, 0.5142, 0.761], ["O", 0.0186, 0.5286, 0.9596], ["Sc", 0.9953, 0.1568, 0.6604], ["N", 0.1688, 0.3224, 0.6422], ["O", 0.3511, 0.0796, 0.8558], ["O", 0.8471, 0.1639, 0.6371], ["Sc", 0.0221, 0.3654, 0.9413], ["Sc", 0.7968, 0.2733, 0.6635], ["O", 0.0072, 0.0214, 0.9593], ["O", 0.6381, 0.4878, 0.9031], ["Sc", 0.9051, 0.5437, 0.7756], ["O", 0.1984, 0.9287, 0.7281], ["O", 0.3136, 0.2325, 0.7801], ["O", 0.5256, 0.4645, 0.8181], ["O", 0.4743, 0.9703, 0.6415], ["Sc", 0.6593, 0.1683, 0.9412], ["Sc", 0.9943, 0.4061, 0.7202], ["O", 0.8967, 0.9965, 0.6921], ["Sc", 0.0649, 0.9848, 0.7097], ["Sc", 0.1864, 0.904, 0.8805], ["Sc", 0.5364, 0.109, 0.8757], ["Sc", 0.9591, 0.6212, 0.6699], ["O", 0.1392, 0.5219, 0.9101], ["O", 0.6765, 0.1058, 0.6886], ["O", 0.9805, 0.4307, 0.7989], ["O", 0.6964, 0.2013, 0.8009], ["Sc", 0.7335, 0.9904, 0.7138], ["Sc", 0.8943, 0.9475, 0.7899], ["Sc", 0.695, 0.608, 0.7978], ["O", 0.5271, 0.2036, 0.7286], ["O", 0.2945, 0.6439, 0.6376], ["O", 0.6969, 0.8474, 0.9604], ["Sc", 0.3442, 0.408, 0.8029], ["O", 0.3058, 0.6064, 0.8069], ["N", 0.8225, 0.6458, 0.6426], ["O", 0.944, 0.4134, 0.8629], ["O", 0.4847, 0.9226, 0.7879], ["O", 0.368, 0.4982, 0.7559], ["O", 0.2762, 0.9713, 0.7931], ["O", 0.5117, 0.1803, 0.9134], ["O", 0.3443, 0.1754, 0.6447], ["Sc", 0.4729, 0.5505, 0.716], ["O", 0.514, 0.5045, 0.96], ["O", 0.5389, 0.4309, 0.6961], ["N", 0.3462, 0.1753, 0.9604], ["O", 0.3291, 0.5116, 0.6872], ["O", 0.8791, 0.0001, 0.8806], ["La", 0.1886, 0.5352, 0.8585], ["O", 0.1021, 0.5927, 0.6964], ["Sc", 0.1984, 0.247, 0.7459], ["Sc", 0.1145, 0.8873, 0.7675], ["La", 0.3812, 0.5369, 0.9237], ["Sc", 0.6685, 0.004, 0.812], ["O", 0.6841, 0.8261, 0.6397], ["Sc", 0.6501, 0.4693, 0.6584], ["Sc", 0.1901, 0.6906, 0.9384], ["O", 0.3859, 0.8652, 0.7002], ["O", 0.0415, 0.02, 0.7529], ["O", 0.9302, 0.7486, 0.7843], ["O", 0.6823, 0.3488, 0.9591], ["O", 0.2903, 0.8429, 0.9063], ["O", 0.7977, 0.4484, 0.6875], ["La", 0.4469, 0.0828, 0.6811], ["Sc", 0.9813, 0.7489, 0.8337], ["N", 0.69, 0.7956, 0.7974], ["Sc", 0.813, 0.3572, 0.8311], ["Sc", 0.5155, 0.3463, 0.9388], ["N", 0.5036, 0.0042, 0.9597], ["O", 0.9777, 0.3062, 0.6843], ["N", 0.0349, 0.9587, 0.8254]]}, "structure_after_r2scan": {"lattice_angstrom": [[9.567, 5.524, 0.0], [-9.567, 5.524, 0.0], [0.0, 0.0, 46.718]], "sites_fractional": [["Ga", 0.9963, 0.4931, 0.6013], ["Ga", 0.1667, 0.8306, 0.5932], ["Ga", 0.0009, 0.997, 0.5996], ["Ga", 0.1677, 0.329, 0.6023], ["Ga", 0.3294, 0.6596, 0.6], ["Ga", 0.3338, 0.1654, 0.6046], ["Ga", 0.4987, 0.4951, 0.6001], ["Ga", 0.6689, 0.8288, 0.6006], ["Ga", 0.4982, 0.993, 0.6029], ["Ga", 0.6629, 0.3215, 0.6], ["Ga", 0.8302, 0.6579, 0.6031], ["Ga", 0.8352, 0.1607, 0.5987], ["N", 0.1626, 0.6613, 0.5863], ["N", 0.3342, 0.9997, 0.5879], ["N", 0.1691, 0.1627, 0.5874], ["N", 0.3325, 0.4954, 0.5866], ["N", 0.4992, 0.8277, 0.5877], ["N", 0.4983, 0.3262, 0.5871], ["N", 0.6675, 0.6616, 0.587], ["N", 0.8336, 0.9939, 0.5858], ["N", 0.6644, 0.1569, 0.5869], ["N", 0.8303, 0.493, 0.5874], ["N", 0.9964, 0.8262, 0.587], ["N", 0.0021, 0.3314, 0.5867], ["Ga", 0.166, 0.664, 0.5442], ["Ga", 0.336, 0.0032, 0.5451], ["Ga", 0.168, 0.1671, 0.5457], ["Ga", 0.3332, 0.4987, 0.5452], ["Ga", 0.5005, 0.8331, 0.5457], ["Ga", 0.4994, 0.3322, 0.5455], ["Ga", 0.6667, 0.6659, 0.5454], ["Ga", 0.8329, 0.9991, 0.5446], ["Ga", 0.6663, 0.1654, 0.5451], ["Ga", 0.8329, 0.4994, 0.5456], ["Ga", 0.9972, 0.8321, 0.5445], ["Ga", 0.0011, 0.3335, 0.5452], ["N", 0.0, 0.5, 0.5313], ["N", 0.1667, 0.8333, 0.5313], ["N", 0.0, 0.0, 0.5313], ["N", 0.1667, 0.3333, 0.5313], ["N", 0.3333, 0.6667, 0.5313], ["N", 0.3333, 0.1667, 0.5313], ["N", 0.5, 0.5, 0.5313], ["N", 0.6667, 0.8333, 0.5313], ["N", 0.5, 0.0, 0.5313], ["N", 0.6667, 0.3333, 0.5313], ["N", 0.8333, 0.6667, 0.5313], ["N", 0.8333, 0.1667, 0.5313], ["Ga", 0.0, 0.5, 0.4894], ["Ga", 0.1667, 0.8333, 0.4894], ["Ga", 0.0, 0.0, 0.4894], ["Ga", 0.1667, 0.3333, 0.4894], ["Ga", 0.3333, 0.6667, 0.4894], ["Ga", 0.3333, 0.1667, 0.4894], ["Ga", 0.5, 0.5, 0.4894], ["Ga", 0.6667, 0.8333, 0.4894], ["Ga", 0.5, 0.0, 0.4894], ["Ga", 0.6667, 0.3333, 0.4894], ["Ga", 0.8333, 0.6667, 0.4894], ["Ga", 0.8333, 0.1667, 0.4894], ["N", 0.1667, 0.6667, 0.4757], ["N", 0.3333, 1.0, 0.4757], ["N", 0.1667, 0.1667, 0.4757], ["N", 0.3333, 0.5, 0.4757], ["N", 0.5, 0.8333, 0.4757], ["N", 0.5, 0.3333, 0.4757], ["N", 0.6667, 0.6667, 0.4757], ["N", 0.8333, 1.0, 0.4757], ["N", 0.6667, 0.1667, 0.4757], ["N", 0.8333, 0.5, 0.4757], ["N", 0.0, 0.8333, 0.4757], ["N", 1.0, 0.3333, 0.4757], ["Ga", 0.1667, 0.6667, 0.4338], ["Ga", 0.3333, 1.0, 0.4338], ["Ga", 0.1667, 0.1667, 0.4338], ["Ga", 0.3333, 0.5, 0.4338], ["Ga", 0.5, 0.8333, 0.4338], ["Ga", 0.5, 0.3333, 0.4338], ["Ga", 0.6667, 0.6667, 0.4338], ["Ga", 0.8333, 1.0, 0.4338], ["Ga", 0.6667, 0.1667, 0.4338], ["Ga", 0.8333, 0.5, 0.4338], ["Ga", 0.0, 0.8333, 0.4338], ["Ga", 1.0, 0.3333, 0.4338], ["N", 0.0, 0.5, 0.4201], ["N", 0.1667, 0.8333, 0.4201], ["N", 0.0, 0.0, 0.4201], ["N", 0.1667, 0.3333, 0.4201], ["N", 0.3333, 0.6667, 0.4201], ["N", 0.3333, 0.1667, 0.4201], ["N", 0.5, 0.5, 0.4201], ["N", 0.6667, 0.8333, 0.4201], ["N", 0.5, 0.0, 0.4201], ["N", 0.6667, 0.3333, 0.4201], ["N", 0.8333, 0.6667, 0.4201], ["N", 0.8333, 0.1667, 0.4201], ["Ga", 0.0, 0.5, 0.3782], ["Ga", 0.1667, 0.8333, 0.3782], ["Ga", 0.0, 0.0, 0.3782], ["Ga", 0.1667, 0.3333, 0.3782], ["Ga", 0.3333, 0.6667, 0.3782], ["Ga", 0.3333, 0.1667, 0.3782], ["Ga", 0.5, 0.5, 0.3782], ["Ga", 0.6667, 0.8333, 0.3782], ["Ga", 0.5, 0.0, 0.3782], ["Ga", 0.6667, 0.3333, 0.3782], ["Ga", 0.8333, 0.6667, 0.3782], ["Ga", 0.8333, 0.1667, 0.3782], ["N", 0.1667, 0.6667, 0.3645], ["N", 0.3333, 1.0, 0.3645], ["N", 0.1667, 0.1667, 0.3645], ["N", 0.3333, 0.5, 0.3645], ["N", 0.5, 0.8333, 0.3645], ["N", 0.5, 0.3333, 0.3645], ["N", 0.6667, 0.6667, 0.3645], ["N", 0.8333, 1.0, 0.3645], ["N", 0.6667, 0.1667, 0.3645], ["N", 0.8333, 0.5, 0.3645], ["N", 0.0, 0.8333, 0.3645], ["N", 1.0, 0.3333, 0.3645], ["H", 0.3333, 1.0, 0.3427], ["H", 0.1667, 0.1667, 0.3427], ["H", 0.3333, 0.5, 0.3427], ["H", 0.5, 0.8333, 0.3427], ["H", 0.6667, 0.6667, 0.3427], ["H", 0.6667, 0.1667, 0.3427], ["H", 0.8333, 0.5, 0.3427], ["H", 0.0, 0.8333, 0.3427], ["H", 1.0, 0.3333, 0.3427], ["Ga", 0.0031, 0.508, 0.0004], ["Ga", 0.1689, 0.8392, 0.0006], ["Ga", 0.9998, 0.0098, 0.999], ["Ga", 0.1683, 0.3394, 0.997], ["Ga", 0.3367, 0.6732, 0.9992], ["Ga", 0.3328, 0.1707, 1.0], ["Ga", 0.4988, 0.5026, 0.9988], ["Ga", 0.6723, 0.8419, 0.9995], ["Ga", 0.4979, 0.0042, 0.9997], ["Ga", 0.6657, 0.3377, 0.9988], ["Ga", 0.8332, 0.6709, 0.0076], ["Ga", 0.8337, 0.1735, 0.9983], ["N", 0.1702, 0.6724, 0.0138], ["N", 0.3325, 0.0036, 0.0148], ["N", 0.1661, 0.173, 0.0138], ["N", 0.3343, 0.5059, 0.0128], ["N", 0.5026, 0.8373, 0.0134], ["N", 0.5024, 0.3391, 0.0138], ["N", 0.6661, 0.6712, 0.0137], ["N", 0.8346, 0.0087, 0.0136], ["N", 0.6677, 0.1727, 0.0132], ["N", 0.8338, 0.5034, 0.0136], ["N", 0.0004, 0.8401, 0.0134], ["N", 0.0005, 0.3393, 0.013], ["Ga", 0.168, 0.6674, 0.0554], ["Ga", 0.334, 0.0011, 0.0557], ["Ga", 0.1669, 0.1683, 0.055], ["Ga", 0.3325, 0.5002, 0.0547], ["Ga", 0.4999, 0.8338, 0.055], ["Ga", 0.5002, 0.3337, 0.0551], ["Ga", 0.6639, 0.6669, 0.056], ["Ga", 0.8337, 0.0019, 0.0551], ["Ga", 0.6671, 0.1671, 0.0549], ["Ga", 0.833, 0.4979, 0.0561], ["Ga", 0.0024, 0.8367, 0.0561], ["Ga", 0.0004, 0.3331, 0.0547], ["N", 0.0, 0.5, 0.0693], ["N", 0.1667, 0.8333, 0.0693], ["N", 0.0, 0.0, 0.0693], ["N", 0.1667, 0.3333, 0.0693], ["N", 0.3333, 0.6667, 0.0693], ["N", 0.3333, 0.1667, 0.0693], ["N", 0.5, 0.5, 0.0693], ["N", 0.6667, 0.8333, 0.0693], ["N", 0.5, 0.0, 0.0693], ["N", 0.6667, 0.3333, 0.0693], ["N", 0.8333, 0.6667, 0.0693], ["N", 0.8333, 0.1667, 0.0693], ["Ga", 0.0, 0.5, 0.1112], ["Ga", 0.1667, 0.8333, 0.1112], ["Ga", 0.0, 0.0, 0.1112], ["Ga", 0.1667, 0.3333, 0.1112], ["Ga", 0.3333, 0.6667, 0.1112], ["Ga", 0.3333, 0.1667, 0.1112], ["Ga", 0.5, 0.5, 0.1112], ["Ga", 0.6667, 0.8333, 0.1112], ["Ga", 0.5, 0.0, 0.1112], ["Ga", 0.6667, 0.3333, 0.1112], ["Ga", 0.8333, 0.6667, 0.1112], ["Ga", 0.8333, 0.1667, 0.1112], ["N", 0.1667, 0.6667, 0.1249], ["N", 0.3333, 1.0, 0.1249], ["N", 0.1667, 0.1667, 0.1249], ["N", 0.3333, 0.5, 0.1249], ["N", 0.5, 0.8333, 0.1249], ["N", 0.5, 0.3333, 0.1249], ["N", 0.6667, 0.6667, 0.1249], ["N", 0.8333, 1.0, 0.1249], ["N", 0.6667, 0.1667, 0.1249], ["N", 0.8333, 0.5, 0.1249], ["N", 0.0, 0.8333, 0.1249], ["N", 1.0, 0.3333, 0.1249], ["Ga", 0.1667, 0.6667, 0.1668], ["Ga", 0.3333, 1.0, 0.1668], ["Ga", 0.1667, 0.1667, 0.1668], ["Ga", 0.3333, 0.5, 0.1668], ["Ga", 0.5, 0.8333, 0.1668], ["Ga", 0.5, 0.3333, 0.1668], ["Ga", 0.6667, 0.6667, 0.1668], ["Ga", 0.8333, 1.0, 0.1668], ["Ga", 0.6667, 0.1667, 0.1668], ["Ga", 0.8333, 0.5, 0.1668], ["Ga", 0.0, 0.8333, 0.1668], ["Ga", 1.0, 0.3333, 0.1668], ["N", 0.0, 0.5, 0.1805], ["N", 0.1667, 0.8333, 0.1805], ["N", 0.0, 0.0, 0.1805], ["N", 0.1667, 0.3333, 0.1805], ["N", 0.3333, 0.6667, 0.1805], ["N", 0.3333, 0.1667, 0.1805], ["N", 0.5, 0.5, 0.1805], ["N", 0.6667, 0.8333, 0.1805], ["N", 0.5, 0.0, 0.1805], ["N", 0.6667, 0.3333, 0.1805], ["N", 0.8333, 0.6667, 0.1805], ["N", 0.8333, 0.1667, 0.1805], ["Ga", 0.0, 0.5, 0.2224], ["Ga", 0.1667, 0.8333, 0.2224], ["Ga", 0.0, 0.0, 0.2224], ["Ga", 0.1667, 0.3333, 0.2224], ["Ga", 0.3333, 0.6667, 0.2224], ["Ga", 0.3333, 0.1667, 0.2224], ["Ga", 0.5, 0.5, 0.2224], ["Ga", 0.6667, 0.8333, 0.2224], ["Ga", 0.5, 0.0, 0.2224], ["Ga", 0.6667, 0.3333, 0.2224], ["Ga", 0.8333, 0.6667, 0.2224], ["Ga", 0.8333, 0.1667, 0.2224], ["N", 0.1667, 0.6667, 0.2361], ["N", 0.3333, 1.0, 0.2361], ["N", 0.1667, 0.1667, 0.2361], ["N", 0.3333, 0.5, 0.2361], ["N", 0.5, 0.8333, 0.2361], ["N", 0.5, 0.3333, 0.2361], ["N", 0.6667, 0.6667, 0.2361], ["N", 0.8333, 1.0, 0.2361], ["N", 0.6667, 0.1667, 0.2361], ["N", 0.8333, 0.5, 0.2361], ["N", 0.0, 0.8333, 0.2361], ["N", 1.0, 0.3333, 0.2361], ["H", 0.3333, 1.0, 0.2579], ["H", 0.1667, 0.1667, 0.2579], ["H", 0.3333, 0.5, 0.2579], ["H", 0.5, 0.8333, 0.2579], ["H", 0.6667, 0.6667, 0.2579], ["H", 0.6667, 0.1667, 0.2579], ["H", 0.8333, 0.5, 0.2579], ["H", 0.0, 0.8333, 0.2579], ["H", 1.0, 0.3333, 0.2579], ["O", 0.1673, 0.8338, 0.9614], ["O", 0.345, 0.6951, 0.9579], ["O", 0.793, 0.5361, 0.821], ["Sc", 0.2619, 0.7868, 0.8041], ["La", 0.8039, 0.488, 0.8929], ["Sc", 0.5383, 0.8609, 0.9405], ["N", 0.0638, 0.3274, 0.7529], ["O", 0.6251, 0.2905, 0.8604], ["Sc", 0.1814, 0.7731, 0.7193], ["O", 0.9977, 0.4934, 0.6412], ["O", 0.3268, 0.3137, 0.9126], ["N", 0.1879, 0.2661, 0.8348], ["La", 0.4531, 0.1265, 0.7706], ["La", 0.4216, 0.3547, 0.8673], ["N", 0.1171, 0.6896, 0.7655], ["O", 0.0333, 0.7984, 0.6938], ["O", 0.661, 0.3026, 0.64], ["Sc", 0.2163, 0.0981, 0.8217], ["Sc", 0.9734, 0.1022, 0.8445], ["N", 0.1619, 0.3482, 0.9568], ["O", 0.1334, 0.7357, 0.8377], ["Sc", 0.3173, 0.0049, 0.9383], ["O", 0.5641, 0.7637, 0.9064], ["N", 0.8387, 0.3845, 0.7472], ["Sc", 0.3361, 0.3349, 0.6655], ["O", 0.2017, 0.1954, 0.7016], ["O", 0.5523, 0.9701, 0.8491], ["La", 0.8868, 0.8807, 0.9208], ["La", 0.4837, 0.7913, 0.6679], ["Sc", 0.1189, 0.5045, 0.777], ["O", 0.5, 0.4765, 0.6392], ["O", 0.9914, 0.9863, 0.6389], ["O", 0.7413, 0.024, 0.7561], ["Sc", 0.1726, 0.1719, 0.9394], ["N", 0.1252, 0.997, 0.9115], ["O", 0.6265, 0.0354, 0.9065], ["Sc", 0.6489, 0.9145, 0.879], ["Sc", 0.8405, 0.8316, 0.6607], ["Sc", 0.1648, 0.4863, 0.6633], ["N", 0.6022, 0.7707, 0.7123], ["O", 0.8316, 0.2021, 0.9584], ["O", 0.3431, 0.5186, 0.8728], ["Sc", 0.8515, 0.2244, 0.7751], ["Sc", 0.6813, 0.3945, 0.7257], ["La", 0.5009, 0.7564, 0.7616], ["N", 0.8514, 0.0961, 0.8112], ["O", 0.9393, 0.7284, 0.8783], ["O", 0.6795, 0.5083, 0.7599], ["O", 0.0117, 0.5289, 0.9608], ["Sc", 0.0033, 0.155, 0.6614], ["N", 0.1723, 0.3226, 0.6425], ["O", 0.321, 0.0736, 0.857], ["O", 0.8513, 0.1586, 0.6376], ["Sc", 0.0088, 0.3657, 0.9414], ["Sc", 0.7933, 0.2589, 0.6644], ["O", 0.9923, 0.0164, 0.9601], ["O", 0.6104, 0.4804, 0.9027], ["Sc", 0.8791, 0.5433, 0.7765], ["O", 0.2177, 0.9605, 0.7352], ["O", 0.2848, 0.2242, 0.7798], ["O", 0.4939, 0.4581, 0.8178], ["O", 0.4757, 0.9743, 0.6415], ["Sc", 0.6459, 0.166, 0.9401], ["Sc", 0.9863, 0.403, 0.72], ["O", 0.9036, 0.9877, 0.6918], ["Sc", 0.0726, 0.989, 0.7125], ["Sc", 0.1609, 0.898, 0.8808], ["Sc", 0.5055, 0.097, 0.8754], ["Sc", 0.9661, 0.6149, 0.6704], ["O", 0.1203, 0.5178, 0.91], ["O", 0.6734, 0.09, 0.6891], ["O", 0.948, 0.4214, 0.8007], ["O", 0.6641, 0.1911, 0.7985], ["Sc", 0.7436, 0.9863, 0.7147], ["Sc", 0.8594, 0.9367, 0.7877], ["Sc", 0.664, 0.5984, 0.7971], ["O", 0.525, 0.2012, 0.7265], ["O", 0.298, 0.6455, 0.6385], ["O", 0.685, 0.8485, 0.9605], ["Sc", 0.3116, 0.4006, 0.8029], ["O", 0.2769, 0.5906, 0.804], ["N", 0.8322, 0.6512, 0.6442], ["O", 0.908, 0.3926, 0.8631], ["O", 0.4543, 0.909, 0.7858], ["O", 0.3744, 0.4866, 0.7515], ["O", 0.2502, 0.9614, 0.7963], ["O", 0.4936, 0.1747, 0.9137], ["O", 0.3438, 0.173, 0.6445], ["Sc", 0.4889, 0.5537, 0.7143], ["O", 0.5037, 0.5033, 0.96], ["O", 0.5432, 0.4259, 0.6946], ["N", 0.3304, 0.1715, 0.9605], ["O", 0.3372, 0.5111, 0.687], ["O", 0.8542, 0.9943, 0.8798], ["La", 0.1546, 0.5145, 0.8577], ["O", 0.105, 0.5844, 0.6974], ["Sc", 0.215, 0.2808, 0.7436], ["Sc", 0.0866, 0.879, 0.7705], ["La", 0.3674, 0.5336, 0.9231], ["Sc", 0.6353, 0.9951, 0.8108], ["O", 0.6812, 0.8246, 0.6402], ["Sc", 0.6575, 0.4662, 0.6581], ["Sc", 0.1768, 0.6881, 0.9378], ["O", 0.3617, 0.8625, 0.7], ["O", 0.9991, 0.9867, 0.7517], ["O", 0.895, 0.7402, 0.7868], ["O", 0.6679, 0.3456, 0.9587], ["O", 0.2738, 0.8445, 0.9064], ["O", 0.8024, 0.4425, 0.6875], ["La", 0.4419, 0.0834, 0.6813], ["Sc", 0.9526, 0.7409, 0.8339], ["N", 0.6544, 0.7847, 0.7959], ["Sc", 0.7767, 0.3438, 0.8305], ["Sc", 0.4987, 0.3418, 0.9384], ["N", 0.4934, 0.0043, 0.9598], ["O", 0.9754, 0.297, 0.685], ["N", 0.0105, 0.9524, 0.8249]]}, "definitions": "The barrier for holes is the channel's valence edge less the insulator's, and that for electrons is the insulator's conduction edge less the channel's. By our own rule, the glass's valence edge passes over one filled level for every 20 anions, which in oxides usually puts it 0.2 to 0.7 eV under the highest, and with nitrogen can put it further. Its conduction edge passes over up to as many empty levels that are spread over fewer than ten atoms.", "run_times": ["r²SCAN and HSE06 on the channel's crystal (4 atoms): 11 s on 16 vCPUs (Intel Xeon).", "melt, quench and vibrations of the glass with PET-MAD, 6 runs (104 atoms): 1,725 to 2,470 s each on 4 vCPUs (AMD EPYC).", "r²SCAN relaxation of the glass in the DFT code, 6 runs (104 atoms): 177 to 760 s each on 16 vCPUs (Intel Xeon).", "levels of the glass in the DFT code, once with HSE06 and twice with dielectric-dependent PBE0, 6 runs (104 atoms): 423 to 612 s each on 16 vCPUs (Intel Xeon).", "melt and quench of the insulator on the channel with PET-MAD, 10 runs (285 atoms): 744 to 4,733 s each on 16 vCPUs (AMD EPYC, Intel Xeon).", "r²SCAN relaxation of the stack in the DFT code, 10 runs (375 atoms): 665 to 1,162 s each on 16 vCPUs (Intel Xeon)."]}